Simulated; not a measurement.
{"series": "The residual resistivity of TiN (rock salt) with C on sites of N", "what_changes": "their number", "about": "These values are gathered from the members' own records, and the series may have further members that aren't given here. A pair of members is compared in the methods that have both. The methods disagree on it if two put it in opposite orders, each by more than any stated margin, and it's otherwise too close to tell if one is within that margin. Signs are counted likewise. A percentage is null where the mean size is within the margin. Agreement between methods doesn't show that they're right.", "quantities": [{"quantity": "the residual resistivity, in µΩ·cm", "methods_and_checks": ["The Kubo–Greenwood formula on plane-wave DFT in VASP, with our own extrapolation from an added scattering rate η to none, in three random supercells of about 200 sites, with their atoms at rest after relaxations by a learned potential and then PBEsol. The cells' scatter leaves a value unsure by several per cent or more, in all the methods alike, so close members' order is unsure. We didn't calculate whether a crystal would hold so much disorder. We compared about 680 of our results with about 3 defects for each 100 sites, in PBEsol, with the dilute limit by another method and program, which they needn't match exactly. In hosts with ample carriers, about 530 defects with no spin gave a median of 0.99 times that limit, with four fifths between 0.78 and 1.22 times, and all between 0.3 and 2.5. Another 70 weak scatterers, whose limit is under 5 µΩ·cm, gave 0.8 to 2.3 times, and 34 that were run with spin 0.2 to 1.9. In semimetals and other hosts with few carriers, 46 gave 0.1 to 3.3 times. That leaves out the cases that we call unresolved and ten whose guests lay in another place, and no larger amount was compared. The functionals share these errors, so their spread is no bound on them. This method narrowly passed its lab check on crystals. r²SCAN (or PBEsol, for three with moments) was off by a factor of 1.32 on average, where our limit for passing is 1.35, against the measured residual resistivities of 21 crystals with 2 to 26% of vacancies or solutes. It gave 0.6 to 1.3 times the measured value, but 3.5 times for one nitride whose perfect crystal is unstable. It put in the right order all ten pairs that differ only in amount, and whose measured values differ by over 20%. None had interstitials or exchanged atoms, and none was of NiAl, TiN, Ru, Mo, Rh or Ir."], "members": [{"member": "2.9 for each 100 of all its sites, which is 6% of its N sites", "note": "In PBEsol and LDA a higher range of η moves the value by over 20%.", "r²SCAN": 2.4, "PBEsol": 2.4, "LDA": 2.4}, {"member": "5.8 for each 100 of all its sites, which is 12% of its N sites", "r²SCAN": 3.7, "PBEsol": 3.7, "LDA": 3.7}, {"member": "12.0 for each 100 of all its sites, which is 24% of its N sites", "note": "In r²SCAN the cells differ so much that the value is over 15% unsure.", "r²SCAN": 7.3, "PBEsol": 7.2, "LDA": 7.2}], "agreement": {"margin": 2.0, "all methods": {"on_each_member's_sign": {"agree": 3, "disagree": 0}, "on_each_pair's_order": {"agree": 2, "disagree": 0, "too_close_to_tell": 1}}, "PBEsol against r²SCAN": {"on_each_member's_sign": {"agree": 3, "disagree": 0}, "on_each_pair's_order": {"agree": 2, "disagree": 0, "too_close_to_tell": 1}, "mean_difference": -0.0333, "mean_absolute_difference_as_percent_of_the_mean_size": 0.7, "mean_absolute_difference_in_changes_between_members_as_percent_of_their_mean_size": 2.0}, "LDA against r²SCAN": {"on_each_member's_sign": {"agree": 3, "disagree": 0}, "on_each_pair's_order": {"agree": 2, "disagree": 0, "too_close_to_tell": 1}, "mean_difference": -0.0333, "mean_absolute_difference_as_percent_of_the_mean_size": 0.7, "mean_absolute_difference_in_changes_between_members_as_percent_of_their_mean_size": 2.0}}}]}